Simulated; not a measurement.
{"formula": "Ca2FeSbO6", "space_group": "I4/m", "property": "relaxed structure and formation energy", "method": {"name": "r²SCAN+U (U = 2.5 eV on Fe)", "program": "dft", "known_error": "On oxides and halides with a U in our tests, it missed measured formation enthalpies by 0.03 eV per atom and volumes by 1% on average. Its competing phases and elements may have used any of our builds. Put on one zero, their energies agreed within 0.13 meV per atom in nine of ten, but about one magnetic run in fifty ended in another state."}, "notes": ["A learned potential took the relaxation's first steps, and DFT finished it. No distortion of lower symmetry was looked for, except any that an order of spins or orbitals brings, so the crystal may be unstable against one.", "The values with spin–orbit coupling rest on a further run, with no atom moved and the spins started along c. All the others leave it out.", "The hull is built from a list of measured and predicted phases of these elements, in the same method. Most of those were relaxed by a learned potential and then loosely by DFT, which in a few left the potential's cell as it was.", "The energies of the metals with a U, and of O₂, F₂ and Cl₂, each have a shift that is fitted to measured formation enthalpies.", "A label such as O1 counts that element's sites, in the structure's order.", "The formation energy is relative to fcc Ca, Fe's fitted energy, rhombohedral Sb and O₂'s fitted energy.", "Its gap is called direct or indirect in the zone of the magnetic cell, which is twice as large as the crystal's primitive cell and folds its bands.", "In our tests on oxides, the gap in r²SCAN with a U missed measured ones by 0.5 eV on average, and was about as often too wide as too narrow.", "r²SCAN+U can choose the wrong magnetic order, or give one to a crystal that really has none."], "structure": {"cell": {"a": 5.449, "c": 7.911}, "sites": [["Ca", "4d", 0, 0.5, 0.25], ["Fe", "2a", 0, 0, 0], ["Sb", "2b", 0, 0, 0.5], ["O", "4e", 0, 0, 0.2513], ["O", "8h", 0.1877, 0.3172, 0]], "relaxed_in": "r²SCAN+U (U = 2.5 eV on Fe)", "before_relaxation": {"source": "a calculated one from the Alexandria database", "space_group": "I4/m", "cell": {"a": 5.506, "c": 7.993}, "sites": [["Ca", "4d", 0, 0.5, 0.25], ["Fe", "2a", 0, 0, 0], ["Sb", "2b", 0, 0, 0.5], ["O", "4e", 0, 0, 0.2509], ["O", "8h", 0.1858, 0.3186, 0]]}}, "values": {"formation_energy_eV_per_atom": -2.434, "energy_above_hull_meV_per_atom": 38, "band_gap_eV": 2.59, "gap_is_direct": false, "least_direct_gap_eV": 2.72, "density_g_per_cm3": 5.0, "volume_Å3_per_atom": 11.74, "magnetic_order": "antiferromagnetic", "kind_of_order_is_decided_in_this_method": true, "net_moment_μB_per_formula_unit": 0.0, "formation_energy_with_spin_orbit_eV_per_atom": -2.43, "band_gap_with_spin_orbit_eV": 2.58, "dimensions_of_bonding": 3, "is_polar": false, "nearest_neighbours_Å": {"Sb–O": 1.97, "Fe–O": 1.99, "Ca–O": 2.44}, "neighbours": {"Ca": "8 O (4 at 2.44 and 4 at 2.72 Å) [4 more O at 3.13 Å]", "Fe": "6 O (2 at 1.99 and 4 at 2.01 Å) [FeO₆ octahedron]", "Sb": "6 O at 1.97 Å [SbO₆ octahedron]", "O1": "1 Sb at 1.97 Å, 1 Fe at 1.99 Å (Sb–O–Fe 180°) and 4 Ca at 2.72 Å", "O2": "1 Sb at 1.97 Å, 1 Fe at 2.01 Å (Sb–O–Fe 151°) and 2 Ca at 2.44 Å"}, "shortest_distances_of_other_pairs_Å": {"Ca–Fe": 3.37, "Ca–Sb": 3.37, "Ca–Ca": 3.85, "Fe–Sb": 3.85}, "lowest_mixture_of_other_formulas": [{"formula": "Ca2Sb2O7", "space_group": "Imma", "share_of_atoms": 0.55, "formation_energy_eV_per_atom": -2.454, "structure_is_from": "the Materials Project"}, {"formula": "Ca2Fe2O5", "space_group": "Pnma", "share_of_atoms": 0.45, "formation_energy_eV_per_atom": -2.452, "structure_is_from": "the Materials Project"}], "energy_above_that_mixture_meV_per_atom": 19}, "notes_on_the_results": {"notes": ["Through its 8 O, Ca shares edges with 6 Ca, 4 Fe and 4 Sb, and corners with 4 Ca. Through its 6 O, Fe shares edges with 8 Ca, and corners with 6 Sb. Through its 6 O, Sb shares edges with 8 Ca, and corners with 6 Fe.", "The crystal lies 38 meV per atom above another structure of this formula, one from the Materials Project in space group P2_1/c. That structure has a formation energy of −2.472 eV per atom and 11.7 Å³ per atom, and is listed with 20 atoms in its primitive cell. On its own mesh of k-points, that structure's gap is 2.6 eV in r²SCAN+U (a full calculation may find another magnetic order, and a gap that differs by about 1 eV). The Materials Project or the COD lists a sample in that space group.", "Occupations of the d shells' natural orbitals, out of 1 for each spin, with U = 2.5 eV on Fe: Fe, majority 1.00 × 3, 0.99, 0.98 and minority 0.24 × 2, 0.10 × 3."]}, "run_times": {"relaxation_and_ground_state": ["The learned potential PET-OMat, first guess at the structure, which DFT may not use (10 atoms): 9 s on 4 vCPUs (AMD EPYC).", "r²SCAN+U single point, 10 runs (spin-polarised): from 8 s (10 atoms, 75 k-points, light settings) to 18 s (10 atoms, 300 k-points) on 4 vCPUs (AMD EPYC), summing to 1.7 min.", "r²SCAN+U single point, 2 runs (20 atoms, spin-polarised): 7 s (64 k-points, light settings) and 12 s (150 k-points) on 16 vCPUs (AMD EPYC).", "r²SCAN+U relaxation (10 atoms, 75 k-points, spin-polarised, 5 steps): 15 s on 4 vCPUs (AMD EPYC).", "r²SCAN+U relaxation (20 atoms, 36 k-points, spin-polarised, 4 steps): 8 s on 16 vCPUs (AMD EPYC).", "r²SCAN+U single point (10 atoms, 75 k-points, light settings): 6 s on 4 vCPUs (AMD EPYC).", "r²SCAN+U single point with band energies, 2 runs (20 atoms, 150 k-points, spin-polarised): 11 s (bands at 20 k-points) and 23 s (bands at 55 k-points) on 16 vCPUs (AMD EPYC).", "r²SCAN+U single point with band energies (20 atoms, 36 k-points, bands at 11 k-points, spin-polarised): 18 s on 4 vCPUs (AMD EPYC).", "r²SCAN+U+SOC single point with band energies (20 atoms, 36 k-points, bands at 11 k-points): 14 s on 16 vCPUs (AMD EPYC).", "Together these used 30 vCPU-minutes."]}}